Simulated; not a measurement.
{"formula": "CrTe2", "space_group": "C2/m", "property": "magnetic ground state among collinear orders", "method": {"name": "r²SCAN+rVV10", "program": "dft", "known_error": "On metals of V to Ni other than oxides and halides in our tests, it told rightly whether a magnet has a net moment or is an antiferromagnet in 82 of 96, made strong magnets' net moments 14% too large on average, and gave moments to 13 of 22 that have no magnetic order. Its competing phases and elements may have used any of our builds. Put on one zero, their energies agreed within 0.13 meV per atom in nine of ten, but about one magnetic run in fifty ended in another state."}, "notes": ["The moments are spins alone, and a site's is that within a sphere whose radius is about 0.4 of its atom's shortest bond.", "A label such as Cr1 counts that element's sites, in the structure's order.", "The values with spin–orbit coupling rest on a further run, with no atom moved and the spins started along c. All the others leave it out.", "Plain r²SCAN's moments in the antiferromagnetic metals that we tested were about right where the measured ones are large, but 1 to 2 μB too high where those are about 2 μB or less. Plain r²SCAN also gives moments, small or large, to many metals that have no magnetic order.", "r²SCAN's large moments on Cr made several metals' volumes over 5% too large in our tests."], "caution": "Some of these results are doubtful; see the notes after them.", "structure": {"cell": {"a": 20.589, "b": 4.006, "c": 5.641, "beta": 89.28}, "sites": [["Cr", "2a", 0, 0, 0], ["Cr", "4i", 0.3377, 0, 0.4752], ["Te", "4i", 0.1203, 0, 0.8118], ["Te", "4i", 0.217, 0, 0.2646], ["Te", "4i", 0.4572, 0, 0.7029]], "relaxed_in": "r²SCAN+rVV10", "starting_structure": "a calculated one from the Alexandria database"}, "values": {"magnetic_order": "antiferromagnetic", "kind_of_order_is_decided_in_this_method": true, "net_moment_μB_per_formula_unit": 0.0, "site_moments_μB": {"Cr1": [3.07, -3.07], "Cr2": [3.24, -3.24], "Te1": [0.15, -0.15], "Te2": [0.13, -0.13], "Te3": [0.06, -0.06]}, "with_spin_orbit": {"sizes_of_spin_moments_μB": {"Cr": {"from": 3.08, "to": 3.24}}}, "without_it_on_the_same_k_points": {"sizes_of_spin_moments_μB": {"Cr": {"from": 3.07, "to": 3.23}}}, "list_of_orders": [{"order": "parallel spins", "energy_meV_per_magnetic_atom": 0}, {"order": "spins opposed in none of the Cr1–Cr1 pairs at 3.98 Å, all of the Cr2–Cr2 pairs at 4.16 Å, none of the Cr1–Cr2 pairs at 4.76 Å and none at 4.78 Å", "energy_meV_per_magnetic_atom": 0.7}, {"order": "spins opposed in none of the Cr1–Cr1 pairs at 3.98 Å, none of the Cr2–Cr2 pairs at 4.16 Å, half of the Cr1–Cr2 pairs at 4.76 Å and half at 4.78 Å", "energy_meV_per_magnetic_atom": 22}, {"order": "the ground state's order (spins opposed in none of the Cr1–Cr1 pairs at 3.98 Å, none of the Cr2–Cr2 pairs at 4.16 Å, none of the Cr1–Cr2 pairs at 4.76 Å and all at 4.78 Å)", "energy_meV_per_magnetic_atom": 23}, {"order": "spins opposed in all of the Cr1–Cr1 pairs at 3.98 Å, half of the Cr2–Cr2 pairs at 4.16 Å, half of the Cr1–Cr2 pairs at 4.76 Å and half at 4.78 Å", "energy_meV_per_magnetic_atom": 93}]}, "measured": ["Measured on CrTe2 (P-3m1): saturation moment per atom 0.5667 μB.", "Measured on CrTe2 (P-3m1): saturation moment per atom 0.7 μB (magnetisation)."], "ground_state": {"method": "r²SCAN+rVV10", "program": "dft", "energy_above_hull_meV_per_atom": 21}, "notes_on_the_results": {"notes": ["By their coarse meshes of k-points, the list's energies can be several meV off.", "Spins are parallel out to 4.71 Å, and opposed in all of the Cr1–Cr2 pairs at 4.92 Å and in all of the Cr1–Cr1 pairs at 5.64 Å.", "This is the lowest state found from 14 collinear starts. The list's distances and energies, per Cr, are from rougher runs with fewer k-points, on the structure to which parallel spins first relaxed. With the two compared states relaxed and with the full k-points, this state lies 9.4 meV per Cr below parallel spins. The list leaves out further states, from +24 up.", "This order ends lower than in the list, after a relaxation that strains the crystal by up to 2.6% and shifts atoms by up to 0.06 Å."]}}